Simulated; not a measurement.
{"film": "amorphous In–Zn oxide (In:Zn = 5:1)", "defect": "one Cl in place of an O", "series": "Cl atoms in place of O in amorphous In–Zn oxide (In:Zn = 5:1), from site to site", "method": "Plane-wave PAW DFT in our DFT code, at the one k-point (¼, ¼, ¼) and at the film's own fixed lattice. r²SCAN found the structures, with the middle of a smooth cutoff at 330 eV in the searches and then at 540 eV. HSE06, DD-PBE0 and HISS are single points at those structures, at 510 eV. DD-PBE0 has 1/ε∞ = 0.244 of exact exchange, by the film's calculated ε∞, and HISS is a double range-separated hybrid. An even number of electrons was relaxed without spin, and then tested for a lower magnetic state in r²SCAN, but not in the hybrids. \"HSE06, relaxed\" is no single point, but has each structure converged again in HSE06. At each charge DFT relaxed starting structures about the site. Where a first round of those gave a form of the wanted sort, with an even number of electrons, a learned potential proposed more. The lowest form of that sort was taken, which needn't be the lowest in the cell. Where hops were searched, it then settled, step by step, into any lower minimum that it reaches with its charge kept, either over less than 0.2 eV or, if that minimum is no hop away, by a way no higher than its lowest hop. The film wasn't annealed about it. At +1 it's the ion Cl⁻ at the chosen O's site, or within 2.5 Å of it. At −1, r²SCAN searched for a form that traps two further electrons on metals, of which one lies within 4.2 Å of that site or of the ion. Where there is none, or the level (+1/−1) lies over the conduction edge, it's a shallow donor as far as this search shows, and any such trap is at most metastable. Its starts had the ion at or beside its site, so that form and level are for an ion that has had no time to diffuse away. Parting into a neutral vacancy and a distant ion is often lower, and is estimated apart, where both were calculated. That adds the vacancy's formation energy to that of the added ion that is its cell's lowest in r²SCAN, with no interaction or barrier. Charge 0 wasn't searched, since all three traps of one electron that we tested gave it to the band in a larger cell. A formation energy has the Fermi level at the same method's conduction edge, counts Cl from ½Cl₂ and O from ½O₂ at rest, and has Kumagai and Oba's correction for a charge's images. A level (q/q′) is the Fermi level at which those charges' lowest forms tie. Unless they say otherwise, levels are counted from the same method's conduction edge in the perfect cell, with its atoms at rest, so a positive one is in the band. The valence edge is that cell's highest filled level, and a level under it means that the holes would rather be in the band. Two charges' forms may lie at different places, and what is calculated from both then includes the energy of that move. The edges are from a 2×2×2 mesh through Γ. Electrons that spread over more than a quarter of the atoms are the band's, and give no value. Atoms' charges and spins, lengths and harmonic wavenumbers are r²SCAN's, the last with all but the defect's own atoms held. A free energy adds the ideal gases, those atoms' modes and an O₂'s spin states, less the chosen O's three modes for each O of the film that those atoms include or replace, and no other change in the film's vibrations or edges. To see whether the glass itself had relaxed, each of r²SCAN's forms was undone and relaxed, which can miss a gain. A form one hop away wasn't, and may include one. It's the end of a hop that was recorded, and others may end lower. In, Ga and Zn count as bonded to O, F or N within 2.65, 2.35 and 2.5 Å, and to Cl within 0.35 more. Two anions are bonded within 2.1 Å, or 2.3 with Cl. A metal's count of O leaves out an added O₂. Its bond to O is broken or made if it passes that length by 0.15 Å on both sides. Coordinates are in Å from the middle of the defect's anions, or from the O that has most of a lone hole, as are a form's distances to the chosen site and to other forms. The film's change leaves out any atom that is added or taken out, with its bonds.", "film's_making": "The film is modelled by 7 cubic, periodic and stoichiometric cells of 174 atoms, with no surface and no hydrogen of their own. A learned potential cooled each from a melt, at 30 K/ps from 1,900 to 700 K, at no pressure. Most compositions were cooled more slowly, but those like this one then tend to crystallise. 1 more of this film's cells was dropped for beginning to crystallise. r²SCAN relaxed the cells to zero pressure, though a cube keeps a shear stress of about 1 GPa, and aged them: it put a vacancy (neutral, and +2) or a proton at each O, or a hydride beside each metal atom, relaxed, undid that and relaxed again, and kept any form that was over 0.04 eV lower with no O–O or metal–metal bond. A wider search can still find lower ones. A sputtered or ALD film isn't made so, and its structure may differ.", "known_errors": "At 30 sites of ten such defects in three compositions, r²SCAN's search was repeated with up to twice the starts and other random shakes. Of their 55 forms, 51 kept their energy within 0.05 eV. The other four differed by 0.3 to 0.5 eV (20 to 35% of r²SCAN's mean gap), two each way, so a search can miss a lower form. The two that fell were among the five traps beside F or Cl, so the level (+1/−1) may well be too high, there by 0.15 eV. In cells four times as large, relaxed again in r²SCAN at the lower cutoff and with no new search, 55 formation energies moved by 0.13 eV, and 39 levels by 0.12 (root mean squares; both about 9% of that gap). Those of charged added O, of two holes and of two trapped electrons moved by up to 0.5. At the same structures, 16 r²SCAN levels differed in VASP by 0.04 eV, and 47 formation energies by 0.08 (root mean squares; 3 and 6% of that gap). At 15 sites this defect's formation energy at +1 was higher there, by 0.13 eV (9%) on average, for a reason that we haven't traced. From each method's conduction edge, 27 two-electron levels of added O, and of N, F or Cl in an O's place, lay on average 0.60 eV higher in r²SCAN than in the RPA with G₀W₀'s edge, and 0.42 higher in HSE06 (20 and 14% of G₀W₀'s gap). DD-PBE0's and HISS's differed from the RPA's by 2 and 4% of it (root mean squares).", "lab_check": "No energy or level of this defect in an amorphous film was compared with a measurement, so those and their trends with composition are unchecked. In crystals, the enthalpies of making ZnCl₂, GaCl₃ and InCl₃ from their metals' oxides and Cl₂, with O₂ given off, were compared with measured ones, at 298 K and with r²SCAN's harmonic modes. HSE06's were 0.06 eV off for each Cl (a root mean square; 25% of these small enthalpies), within our bar of 0.2 eV, r²SCAN's 28%, DD-PBE0's 24% and HISS's 9%. HSE06's changes between metals were off by 12% of the measured changes, within our bar of 50%. None has dispersion, which would lower these open crystals, so errors may cancel there. HSE06's gap of amorphous InGaZnO₄ is 21% under measured ones, and DD-PBE0's and HISS's are 8 to 9% over.", "cell": {"atoms": "In60 Zn12 O102", "side_Å": 13.31, "film's_density_g/cm³": 6.63}, "site": "cell 2, site 81 (In3), an O that was chosen at random, apart from its cell's others", "that_O_in_the_perfect_film": {"its_metals_(and_how_many_O_each_has)": "In at 2.09 Å (5 O), In at 2.10 Å (5 O), In at 2.16 Å (6 O)", "Bader_charge_e": -1.29, "electron's_potential_energy_over_the_mean_at_O_eV": -0.1, "atoms_within_3.5_Å_of_it_xyz": "O 0.00 0.00 0.00; In 1.32 -1.09 -1.20; In -0.67 -0.59 1.90; In 1.45 1.37 0.82; In -0.83 2.28 -1.10; O -0.54 2.41 1.05; O 2.86 -0.13 -0.12; O 0.97 0.55 2.73; O -2.46 -1.37 1.04; O 0.45 -0.40 -2.94; O 1.39 2.54 -1.12; O -2.33 0.96 -1.94; In -3.12 -0.70 -0.78; O 1.06 -3.11 -0.64; O -1.85 -1.89 -2.10"}, "cell's_gap_eV": {"r²SCAN": 0.89, "HSE06": 1.91, "DD-PBE0": 2.54, "HISS": 2.81, "HSE06, relaxed": 1.98}, "calculated_static_permittivity_in_the_correction": 15.4, "charges": [{"charge": "+1", "starting_structures": "25", "it_is": "a chloride ion", "its_anions": [{"atom": "Cl", "its_metals_(and_how_many_O_each_has)": "In at 2.56 Å (4 O), In at 2.59 Å (4 O), In at 2.69 Å (5 O)", "Bader_charge_e": -0.65}], "from_the_chosen_site_Å": 0.68, "film's_change": {"furthest_move": "In by 1.49 Å", "move_over_0.5_Å": "2 In, 5 O and 1 Zn", "bonds_broken": "4 In–O and 1 Zn–O", "bonds_made": "2 In–O and 1 Zn–O"}, "atoms_within_3.5_Å_xyz": "Cl 0.00 0.00 0.00; In 1.97 -1.34 -0.94; In -0.22 -0.93 2.41; In 2.02 1.31 1.21; O 0.17 2.34 1.57; O 0.94 -0.75 -2.63; O -1.94 -1.74 1.44; In -2.83 -1.07 -0.31; O -1.44 -2.22 -1.71; O -2.54 0.38 -1.85; O 1.63 -0.03 2.74; O 3.28 -0.27 0.24; O 2.09 2.63 -0.58; In -0.01 3.44 -0.28", "its_own_atoms'_wavenumbers_cm⁻¹": [256, 224, 183], "formation_energy_eV": {"r²SCAN": 0.91, "HSE06": 1.17, "DD-PBE0": 1.44, "HISS": 1.67, "HSE06, relaxed": 1.2}, "of_which_the_images'_correction_in_r²SCAN_eV": 0.08, "to_add_for_a_free_energy_eV": {"against": "1 bar of Cl₂ and 0.2 bar of O₂"}}, {"charge": "−1", "starting_structures": "29, of which 29 shared their charge with a band, or had no bond to hold it", "no_form": "r²SCAN found none here, and the hybrids weren't tried."}], "levels_from_the_conduction_edge_eV": "None was found: in r²SCAN no form kept further electrons at the defect, so there it's probably a shallow donor.", "notes": ["At charge +1, the film doesn't go back once the defect is undone, but in r²SCAN stays 0.10 eV over where it began."], "note_on_the_runs": "A run of rough relaxations has up to four, with the time of all and the steps of the longest.", "run_times": ["rough r²SCAN relaxations of a search, in our DFT code, 23 runs (174 atoms): 136 to 1,711 s each on 4 vCPUs (AMD EPYC, Intel Xeon).", "relaxations with a learned potential, and not DFT (174 atoms): 7 s on one shared H100.", "r²SCAN relaxation and single point, in our DFT code, 3 runs (174 atoms): 211 to 294 s each on 8 vCPUs (AMD EPYC, Intel Xeon).", "single points in HSE06, DD-PBE0, HISS, with the search for lower states, in our DFT code (174 atoms): 43 s on one H100.", "HSE06 relaxation and single point, in our DFT code (174 atoms): 23 s on one H100.", "r²SCAN force constants by finite differences, in our DFT code, 2 runs (174 atoms): 245 to 307 s each on 8 vCPUs (AMD EPYC, AMD EPYC 9755).", "the molecule Cl₂ in each method, with its modes, in our DFT code (2 atoms): 284 s on 8 vCPUs (AMD EPYC 9755).", "the molecule O₂ in each method, in our DFT code (2 atoms): 76 s on one H200.", "rough r²SCAN relaxations of a search, in our DFT code (174 atoms): 39 s on 8 vCPUs (AMD EPYC).", "single points in HSE06, DD-PBE0, HISS, with the search for lower states, in our DFT code (174 atoms): 1,539 s on 16 vCPUs (Intel Xeon).", "HSE06 relaxation and single point, in our DFT code (174 atoms): 1,966 s on 16 vCPUs (Intel Xeon).", "single points in r²SCAN, HSE06, DD-PBE0, HISS, with the search for lower states, in our DFT code (174 atoms): 3,506 s on 32 vCPUs (AMD EPYC).", "single points in HSE06, with the search for lower states, in our DFT code (174 atoms): 49 s on one H100."]}